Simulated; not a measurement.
{"property": "core-level binding energies and their shifts (XPS)", "surface": "bare Co(0001)", "species": "SiH3(NSi2H6) (trisilylamine), adsorbed whole. 2 of its Si are each bonded to 3 Co of the surface; 1 of its Si is bonded to 2 Co of the surface; 6 of its H are each bonded to 1 Co of the surface; its N is bonded to 1 Co of the surface.", "structure_from": "r²SCAN+rVV10 in our DFT code relaxed it, after a search with a learned potential. It's the lowest structure found in which the adsorbate stays whole, but the search also met a lower product of a reaction. In that functional it lies at -4.27 eV from the clean slab and the free adsorbate.", "series": ["Core levels after adsorption of the monoaminosilanes on bare Co(0001), changing the amino group", "Core levels after adsorption of SiH3(NSi2H6) on the close-packed faces of bare metals, changing the metal", "Core levels after adsorption of SiH3(NSi2H6) on the metals, nitrides and oxides that meet in selective deposition, changing the surface"], "slab": "The slab was cut from the bulk crystal, with 4 atomic layers. The lowest 2 are held at the bulk's places. Here its cell has 64 Co, 3 Si, 9 H and N in all, on 0.84 nm², which makes 1.19 of the added species per nm².", "definition": "A binding energy is the energy that takes one electron out of that atom's core shell, with the other electrons relaxed and the nuclei held, as in the main line of an X-ray photoelectron spectrum (XPS). It counts from the Fermi level. For a shift from a gas, the clean face's work function is added. A shift is this line less the other, so that a positive one is a higher binding energy. Its initial-state part is the change in the depth of the shell's Kohn–Sham level without a hole, and its final-state part is the rest, which is negative where the hole is better screened. Satellites, multiplets and vibrations are left out.", "method": "Plane-wave PAW DFT in VASP 6.6.1, in r²SCAN, RPBE and PBEsol, all on that one structure, with a cutoff of 450 eV, real-space projectors, Gaussian smearing of 0.15 eV, a shifted 3×3 mesh, and the Coulomb kernel cut off across the vacuum. The PAW files are Co, Si_GW, H and N_GW. Each energy is the difference of two self-consistent total energies, with and without the hole (ΔSCF). The hole is spherical and has no spin, and the rest of the core is frozen. The runs are spin-polarised, with a free moment. The electron goes to the Fermi level. Our own classical correction, for a charge and its mirror image with the calculated dipole, takes out the repulsion of the hole's periodic images. Charges are Bader's, from critic2, and count the hole's own. They're only a rough guide to a shift, since a hole makes its atom's basin swell, and the border between two atoms of one element moves easily. So a species' gain of Bader electrons overstates what the hole draws from the slab, most of all where its atom is bonded to the surface. A bond here is a distance within about 0.4 Å of the sum of two covalent radii.", "scale": "The calculation gives only differences, so each functional is made to match one measured line of each element, which no shift depends on: Si 2p3/2 at 107.1 eV in SiH4 gas (our estimate from the 107.3 eV that Ozaki et al., 2016 give for Si 2p, which we take for the doublet's centre); N 1s at 405.52 eV in NH3 gas (as given by Jana and Herbert, 2023); Co 2p3/2 at 778.06 eV from the Fermi level in CoTe₂ (as given by Shelke et al., 2025).", "known_errors": "Our lab check was on faces of metals, clean and with atoms or small molecules. r²SCAN missed 19 measured shifts of the substrate's own top atoms by 0.07 eV on average, or 20% of their mean size (RPBE by 0.06 eV and PBEsol by 0.06 eV), and by 0.1 at most, and had the right sign in 15 of the 15 of 0.2 eV or more. It missed 34 binding energies by 0.20 eV on average, or 0.05% (RPBE by 0.26 eV and PBEsol by 0.27 eV), and by 0.7 at most. In a change of those from one species or surface to another it missed by 0.29 eV, or 23% of the changes' mean size. That met our own marks. It had no case like this one, with such a species on this sort of substrate, so these values' errors may be larger. The scale of Co is set in a metallic crystal, and carries over to other materials less well. On such scales r²SCAN's binding energies of gases were off from measurements by -0.1 to +0.1 eV for Sn, -1.2 to -0.3 eV for Ti, -1.1 to -0.3 eV for Cr, +0.3 to +0.4 eV for Fe and +0.2 to +0.9 eV for Co (at most 0.3%), and no other element was tested. A distance between such a line and another element's has that error too, and shifts between like compounds should be surer. On the molecules by which we chose the PAW files, r²SCAN's shifts differed on average from those of all-electron PySCF, whose whole core relaxes, by 0.18 eV for Si (7%; 6 molecules; 0.11 eV in the final-state part alone), 0.04 eV for N (1%; 8 molecules; 0.02 eV in the final-state part alone) and 0.04 eV for Co (5%; 2 molecules; 0.17 eV in the final-state part alone). In tests on Al, Cu or Ru, a line moved by 0.02 eV on average and 0.07 at most with the holes twice as far apart, at the same coverage (6 holes, in PBEsol); by 0.01 eV on average and 0.02 at most with a finer k-mesh (6 holes, in PBEsol); by 0.04 eV on average and 0.14 at most with a cutoff of 600 eV and exact projectors (6 holes, in r²SCAN). At the top of a tall species the holes' distance moved one by 0.11 eV. No thicker slab of a metal was tested. No shift of a surface species from a free molecule was checked against measurements, and such a one also has the error of the face's vacuum level. The lines are for this coverage, and include the field of the species in the other cells. In three PBEsol tests outside metals, a quarter of the coverage moved a line by 0.14 to 0.37 eV, or 14 to 27% of the species' change to the vacuum level. A line also depends on its structure: bonds 0.02 Å shorter moved one molecule's Hf 4f by 0.22 eV.", "substrate": {"about": "Its own lines are of a hole in a supercell of 36 atoms of the bulk crystal, at the slab's calculated lattice. The scales' crystals have lattices of their own, so even a pure metal's line can differ a little from the one that sets its scale.", "binding_energy_eV": {"Co 2p3/2": {"r²SCAN": 778.42, "RPBE": 778.29, "PBEsol": 778.35}}, "clean_face's_work_function_eV": {"r²SCAN": 5.01, "RPBE": 4.78, "PBEsol": 5.1}, "work_function_with_the_species_in_r²SCAN_eV": 4.42}, "lines": [{"line": "Si 2p3/2", "atom": "Si1", "which_is": "Si in SiH3(NSi2H6), bonded to 3 H and N, and to 3 Co of the surface", "atoms_like_it_with_itself": 2, "bond_lengths_ang": {"H": [1.49, 1.69, 1.71], "N": [1.79], "surface Co": [2.29, 2.3, 2.64]}, "height_over_the_clean_face's_outermost_heavy_atom_ang": 1.9, "binding_energy_eV": {"r²SCAN": 100.46, "RPBE": 100.44, "PBEsol": 100.41}, "shifts": [{"from": "free SiH3(NSi2H6)'s Si bonded to 3 H and N", "eV": {"r²SCAN": -1.68, "RPBE": -1.86, "PBEsol": -1.59}, "initial-state_part_in_r²SCAN_eV": 1.35, "final-state_part_in_r²SCAN_eV": -3.03}], "in_r²SCAN": {"bader_charge_without_and_with_the_hole_e": [2.26, 1.22], "species'_gain_of_bader_electrons_with_the_hole": 1.08, "correction_for_the_hole's_images_already_included_eV": -0.01}}, {"line": "N 1s", "atom": "N2", "which_is": "N in SiH3(NSi2H6), bonded to 3 Si, and to Co of the surface", "atoms_like_it_with_itself": 1, "bond_lengths_ang": {"Si": [1.79, 1.79, 1.79], "surface Co": [2.2]}, "height_over_the_clean_face's_outermost_heavy_atom_ang": 2.2, "binding_energy_eV": {"r²SCAN": 397.3, "RPBE": 397.31, "PBEsol": 397.46}, "shifts": [{"from": "free SiH3(NSi2H6)'s N bonded to 3 Si", "eV": {"r²SCAN": -1.55, "RPBE": -1.71, "PBEsol": -1.44}, "initial-state_part_in_r²SCAN_eV": 1.34, "final-state_part_in_r²SCAN_eV": -2.89}], "in_r²SCAN": {"bader_charge_without_and_with_the_hole_e": [-2.21, -1.73], "species'_gain_of_bader_electrons_with_the_hole": 0.9, "correction_for_the_hole's_images_already_included_eV": -0.01}}, {"line": "Si 2p3/2", "atom": "Si3", "which_is": "Si in SiH3(NSi2H6), bonded to 3 H and N, and to 2 Co of the surface", "atoms_like_it_with_itself": 1, "bond_lengths_ang": {"H": [1.49, 1.69, 1.69], "N": [1.79], "surface Co": [2.3, 2.3]}, "height_over_the_clean_face's_outermost_heavy_atom_ang": 1.9, "binding_energy_eV": {"r²SCAN": 100.48, "RPBE": 100.44, "PBEsol": 100.42}, "shifts": [{"from": "free SiH3(NSi2H6)'s Si bonded to 3 H and N", "eV": {"r²SCAN": -1.67, "RPBE": -1.86, "PBEsol": -1.59}, "initial-state_part_in_r²SCAN_eV": 1.34, "final-state_part_in_r²SCAN_eV": -3.01}], "in_r²SCAN": {"bader_charge_without_and_with_the_hole_e": [2.28, 1.24], "species'_gain_of_bader_electrons_with_the_hole": 1.07, "correction_for_the_hole's_images_already_included_eV": -0.01}}, {"line": "Co 2p3/2", "atom": "Co4", "which_is": "surface Co bonded to 9 Co, and to N and 2 Si of the species", "atoms_like_it_with_itself": 1, "bond_lengths_ang": {"Co": "2.37 to 2.53", "species N": [2.2], "species Si": [2.64, 2.64]}, "height_over_the_clean_face's_outermost_heavy_atom_ang": 0.0, "doubt": "The atom has a moment, so its measured line is split by the hole's spin, and this is only about the mean of those parts.", "binding_energy_eV": {"r²SCAN": 778.46, "RPBE": 778.22, "PBEsol": 778.26}, "shifts": [{"from": "the substrate's own line", "eV": {"r²SCAN": 0.04, "RPBE": -0.08, "PBEsol": -0.09}, "initial-state_part_in_r²SCAN_eV": 0.08, "final-state_part_in_r²SCAN_eV": -0.04}], "in_r²SCAN": {"bader_charge_without_and_with_the_hole_e": [0.17, 0.04], "moment_without_and_with_the_hole_muB": [1.88, 0.54], "correction_for_the_hole's_images_already_included_eV": 0.0}}, {"line": "Co 2p3/2", "atom": "Co5", "which_is": "surface Co bonded to H and 9 Co, and to Si of the species", "atoms_like_it_with_itself": 6, "bond_lengths_ang": {"H": [1.59], "Co": "2.40 to 2.53", "species Si": [2.3]}, "height_over_the_clean_face's_outermost_heavy_atom_ang": 0.1, "doubt": "The atom has a moment, so its measured line is split by the hole's spin, and this is only about the mean of those parts.", "binding_energy_eV": {"r²SCAN": 778.45, "RPBE": 778.33, "PBEsol": 778.36}, "shifts": [{"from": "the substrate's own line", "eV": {"r²SCAN": 0.03, "RPBE": 0.03, "PBEsol": 0.01}, "initial-state_part_in_r²SCAN_eV": -0.14, "final-state_part_in_r²SCAN_eV": 0.17}], "in_r²SCAN": {"bader_charge_without_and_with_the_hole_e": [-0.08, -0.14], "moment_without_and_with_the_hole_muB": [1.46, 0.34], "correction_for_the_hole's_images_already_included_eV": 0.0}}], "agreement_of_the_functionals": {"shifts_whose_sign_they_agree_on": 3, "shifts_whose_sign_they_disagree_on": 0, "other_shifts_within_0.1_eV_of_zero_in_one_or_more": 2, "their_mean_span": "0.19 eV, or 19% of the shifts' mean size"}, "clean_face's_top_atoms'_binding_energies_in_r²SCAN_eV": ["Co bonded to 9 Co, 0.0 Å deep: 778.28", "Co bonded to 12 Co, 1.9 Å deep: 778.47"], "structure": {"about": "In Å, with z along the outward normal. The atoms with lines are numbered, and the rest of the species and the slab's nearest atoms follow.", "cell_ang": [[9.853, 0.0, 0.0], [-4.927, 8.533, 0.0], [0.0, 0.0, 20.0]], "atoms": ["Si1 0.00 0.00 0.00", "N2 -1.53 -0.89 0.24", "Si3 -3.07 0.00 0.01", "Co4 -1.53 -0.89 -1.96", "Co5 -0.26 -3.08 -1.86", "Si -1.54 -2.66 0.00", "H 0.06 -3.12 -0.31", "H -3.15 -3.12 -0.33", "H -1.55 -3.33 1.33", "H -4.27 -1.15 -0.31", "H -3.65 0.33 1.33", "H -2.68 1.61 -0.31", "H 1.20 -1.15 -0.30", "H -0.40 1.63 -0.33", "H 0.57 0.35 1.33", "Co -2.79 -3.08 -1.87", "Co -0.27 1.30 -1.87", "Co -4.06 -0.89 -1.87", "Co -2.79 1.30 -1.87", "Co 1.00 -0.89 -1.86", "Co -2.77 -0.17 -3.85", "Co -1.54 -2.32 -3.85", "Co -0.30 -0.17 -3.85", "Co 0.94 -5.16 -1.96", "Co -0.30 -4.44 -3.87", "Co 0.91 -2.30 -3.84", "Co -1.53 -5.18 -1.98", "Co 2.19 -3.04 -1.94", "Co 4.61 -3.04 -1.95", "Co 3.40 -5.14 -1.95", "Co -3.99 -5.16 -1.96", "Co -6.45 -0.90 -1.96", "Co -0.32 -7.28 -1.98", "Co -2.74 -7.28 -1.98", "Co 5.87 -2.30 -3.85", "Co 3.39 -6.60 -3.85", "Co 2.16 -4.44 -3.87", "Co -2.77 -4.44 -3.88"]}, "run_times": ["the ground state of a slab in VASP, in PBEsol and then RPBE and then r²SCAN (77 atoms): 4,984 s on 16 vCPUs (Intel Xeon).", "a core hole of a slab in VASP, in PBEsol and then RPBE and then r²SCAN, 5 runs (77 atoms): 4,882 to 5,800 s each on 16 vCPUs (AMD EPYC, Intel Xeon)."]}